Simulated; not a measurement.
{"formula": "Ba4SbIBr2", "space_group": "P2/m", "property": "band gap", "method": {"name": "HSE06, without phonons or spin–orbit coupling, but for the values that name the coupling", "program": "dft", "known_error": "In our tests HSE06 closed several narrow gaps, of up to 0.3 eV, and an optical one of 0.75 eV. A zero can also be false where the real crystal has a lower symmetry."}, "notes": ["The calculation keeps the crystal's symmetry, so it could miss a gap that needs orbitals or charges to order, or atoms to pair."], "values": {"band_gap_eV": 0.0, "band_gap_with_spin_orbit_eV": 0.0}, "structure": {"cell": {"a": 8.156, "b": 4.888, "c": 8.407, "beta": 110.18}, "sites": [["Ba", "2m", 0.2582, 0, 0.7627], ["Ba", "2n", 0.2511, 0.5, 0.2401], ["Sb", "1a", 0, 0, 0], ["I", "1f", 0, 0.5, 0.5], ["Br", "1e", 0.5, 0.5, 0], ["Br", "1g", 0.5, 0, 0.5]], "relaxed_in": "r²SCAN+rVV10", "starting_structure": "a calculated one from the Alexandria database"}, "ground_state": {"method": "r²SCAN+rVV10", "program": "dft", "energy_above_hull_meV_per_atom": 29, "band_gap_eV": 0.0, "band_gap_with_spin_orbit_eV": 0.0, "magnetic_order": "none"}, "notes_on_the_results": {"notes": ["When HSE06 is made self-consistent with spin–orbit coupling, there is still no gap."]}, "run_times": {"this_property": ["HSE06 single point with band energies (8 atoms, 54 k-points, bands at 11 k-points): 26 s on 16 vCPUs (Intel Xeon).", "r²SCAN+SOC single point with band energies (8 atoms, 96 k-points, with a search for the band edges over many further k-points): 33 s on 16 vCPUs (Intel Xeon).", "HSE06+SOC single point with band energies (8 atoms, 54 k-points, bands at 1 k-point): 1.9 min on 32 vCPUs (Intel Xeon).", "r²SCAN single point (8 atoms, 32 k-points): 8 s on 4 vCPUs (Intel Xeon).", "r²SCAN single point (8 atoms, 288 k-points): 8 s on 16 vCPUs (Intel Xeon).", "r²SCAN single point with band energies (8 atoms, 144 k-points, bands at 236 k-points): 13 s on 16 vCPUs (Intel Xeon).", "Together these used 82 vCPU-minutes."]}}